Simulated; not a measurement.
{"formula": "AgTi2(PO4)3", "space_group": "R-3c", "property": "electronic permittivity and Born charges", "method": {"name": "HSE06 perturbation theory, with the ions held, on the structure from r²SCAN", "program": "dft", "known_error": "In our tests of HSE06 on 19 crystals without moments, the electronic permittivity was typically 2% from the measured one, and at worst 35% too low."}, "notes": ["The indices and the reflectance, at normal incidence, hold well below the gap and above the vibrations, and the polarisability is by Clausius and Mossotti's relation. A single permittivity is a mean over directions, and the single index and the reflectance follow from the mean electronic permittivity. The principal indices are listed lowest first, and the birefringence is their spread.", "Tensors have x along a and y in the plane of a and b, and a Born tensor is that of the atom at its site's listed position, with a row for each direction of the field. An element's sites are numbered in the structure's order.", "The structure's stability wasn't tested in HSE06.", "The remaining notes are on the crystal's structure and ground state.", "r²SCAN puts Cu's and Ag's filled d levels too high, so such a compound's gap is typically 0.8 to 1.5 eV too narrow, and can close."], "structure": {"cell": {"a": 8.536, "c": 22.074}, "sites": [["Ag", "6b", 0, 0, 0], ["Ti", "12c", 0, 0, 0.1455], ["P", "18e", 0.2859, 0, 0.25], ["O", "36f", 0.0269, 0.1981, 0.1935], ["O", "36f", 0.0285, 0.1935, 0.9098]], "relaxed_in": "r²SCAN", "starting_structure": "a calculated one from the Materials Cloud three-dimensional crystals database, as copied in the data set Massive Atomic Diversity"}, "values": {"electronic_permittivity": 3.42, "refractive_index": 1.85, "principal_refractive_indices": [1.831, 1.831, 1.881], "birefringence": 0.049, "reflectance_below_the_gap": 0.089, "electronic_polarisability_Å3_per_formula_unit": 24.7, "electronic_permittivity_tensor": [[3.35, 0, 0], [0, 3.35, 0], [0, 0, 3.54]], "born_charges_e": [{"site": "Ag", "mean": 1.38, "tensor": [[1.17, 0.05, 0], [-0.05, 1.17, 0], [0, 0, 1.8]]}, {"site": "Ti", "mean": 6.06, "tensor": [[5.87, -0.12, 0], [0.12, 5.87, 0], [0, 0, 6.44]]}, {"site": "P", "mean": 4.78, "tensor": [[5.31, 0, 0], [0, 4.64, -0.33], [0, -0.92, 4.39]]}, {"site": "O1", "mean": -2.26, "tensor": [[-1.57, 0.8, 0.79], [0.81, -2.58, -1.45], [0.73, -1.42, -2.65]]}, {"site": "O2", "mean": -2.37, "tensor": [[-1.51, 0.91, 0.37], [1.03, -3.62, -0.87], [0.54, -1.09, -2.0]]}]}, "ground_state": {"method": "r²SCAN", "program": "dft", "energy_above_hull_meV_per_atom": 0, "magnetic_order": "none"}, "run_times": {"this_property": ["HSE06 single point (36 atoms, 2×2×2 k-mesh): 25 s on 16 vCPUs (AMD EPYC).", "HSE06 DFPT permittivity and Born charges with their ground state (36 atoms, 2×2×2 k-mesh): 9.0 min on 16 vCPUs (AMD EPYC).", "Together these used 2.5 vCPU-hours."]}}